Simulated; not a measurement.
{"formula": "Gd6IrI10", "space_group": "P-1", "property": "Mössbauer parameters", "of": {"nucleus": "155Gd"}, "method": {"name": "r²SCAN+rVV10", "program": "dft", "known_error": "In our tests its isomer shifts missed 17 measured ones by 0.02 mm/s on average, of a range of 0.7."}, "notes": ["The parameters are for atoms at rest. Velocities are for the γ ray of 86.5 keV. The coupling is eQVzz, for the ground level's tabulated quadrupole moment Q of +1270 mb (Stone, IAEA, INDC(NDS)-0833, 2021). A site's number counts its element's sites in the structure's order.", "The isomer shift is against a source in SmPd₃, from the density at the nucleus by a straight line that is fitted to the measured shifts of 17 sites. Thirteen of those sites are in closely related silicides, and none is in an oxide. In our tests on three metals, Vzz was 0.4 to 1.6 times the measured one.", "Spin–orbit coupling is left out, which can move the gradients at and beside Gd, Ir and I. In our tests it moved some heavy elements' by next to nothing, and Bi's in Bi₂Se₃ by over half.", "The gradients are those of the magnetic state, whose order, uneven filling of the orbitals or slight distortion can give a site a gradient or an asymmetry that the structure's symmetry forbids.", "The remaining notes are on the crystal's structure and ground state.", "r²SCAN+rVV10 can choose the wrong magnetic order, or give one to a crystal that really has none."], "caution": "The crystal's structure or ground state is in some doubt; see the notes after the results.", "structure": {"cell": {"a": 7.688, "b": 9.595, "c": 9.678, "alpha": 107.81, "beta": 97.25, "gamma": 105.32}, "sites": [["Gd", "2i", 0.0289, 0.7158, 0.9152], ["Gd", "2i", 0.1142, 0.0396, 0.7534], ["Gd", "2i", 0.3627, 0.1331, 0.1727], ["Ir", "1a", 0, 0, 0], ["I", "2i", 0.0885, 0.3732, 0.8157], ["I", "2i", 0.2053, 0.7299, 0.6404], ["I", "2i", 0.2719, 0.0909, 0.4676], ["I", "2i", 0.364, 0.4645, 0.2772], ["I", "2i", 0.4503, 0.812, 0.0935]], "relaxed_in": "r²SCAN+rVV10", "starting_structure": "a guess, made by putting other elements into another crystal's structure, and relaxing or resizing it with learned potentials"}, "values": {"sites": {"Gd1": {"isomer_shift_mm_per_s": 0.52, "quadrupole_coupling_mm_per_s": -2.85, "Vzz_1e21_V_per_m2": -6.48, "asymmetry": 0.49, "Vzz_axis": "towards a neighbouring Ir"}, "Gd2": {"isomer_shift_mm_per_s": 0.46, "quadrupole_coupling_mm_per_s": -6.38, "Vzz_1e21_V_per_m2": -14.5, "asymmetry": 0.26, "Vzz_axis": "towards a neighbouring Ir"}, "Gd3": {"isomer_shift_mm_per_s": 0.46, "quadrupole_coupling_mm_per_s": -7.25, "Vzz_1e21_V_per_m2": -16.5, "asymmetry": 0.25, "Vzz_axis": "towards a neighbouring Ir"}}, "mean_isomer_shift_mm_per_s": 0.48}, "ground_state": {"method": "r²SCAN+rVV10", "program": "dft", "energy_above_hull_meV_per_atom": 0, "magnetic_order": "antiferromagnetic", "kind_of_order_is_decided_in_this_method": false}, "notes_on_the_results": {"notes": ["No hyperfine field is given, since in our tests at Eu and Gd its contact part was 3 to 8 times the whole measured field.", "The remaining notes are on the crystal's structure and ground state.", "The magnetic order is undecided, since the lowest states are too close to rank with confidence.", "The ground state's band edges weren't searched for again with spin–orbit coupling, so its gap with that may be too wide.", "In r²SCAN+rVV10, a gap as narrow as this crystal's is often half the real one, or less."]}, "run_times": {"this_property": ["r²SCAN+rVV10 single point with electric field gradients (34 atoms, 40 k-points, spin-polarised): 6.6 min on 16 vCPUs (Intel Xeon)."]}}